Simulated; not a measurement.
{"formula": "K3LiP2O7", "space_group": "C222_1", "property": "phonon spectrum", "method": {"name": "harmonic phonons by finite displacements in r²SCAN", "program": "Our DFT code for the forces and phonopy 4.13 for the interpolation, with our own scripts for the force constants and sums", "known_error": "In our tests of r²SCAN, 11 of 136 crystals with a measured structure had an imaginary mode, and in 7 crystals whose lowest mode was at 20i to 73i cm⁻¹, VASP's lay within 9 cm⁻¹ of it."}, "notes": ["The force constants are from frozen waves at 6 distinct wavevectors, on a superlattice that is at least 11 Å across.", "The LO–TO splitting is from Born charges and ε∞ found by perturbation theory in our DFT code with r²SCAN.", "The optical frequencies at Γ are without the shift of the longitudinal modes.", "The zone's boundary is listed only where a wave doubles the cell.", "The dispersion's lines are in the reciprocal axes of the conventional cell, and run from Γ up to the wave that doubles the primitive cell. A point with * is interpolated, which is least sure for the lowest branches, and can make a real mode imaginary. At ζ = 0 the longitudinal modes have their shift for that direction. A mode with * that lies below the lowest calculated one may be the interpolation's own error.", "A negative frequency is an imaginary one.", "Wavevectors q are in the reciprocal axes of the conventional cell. After ≡ comes the shortest equivalent one.", "The remaining notes are on the crystal's structure and ground state.", "The gap in r²SCAN is typically 20 to 30% too narrow, by our tests."], "caution": "Some of these results are doubtful; see the notes after them.", "structure": {"cell": {"a": 6.051, "b": 9.304, "c": 13.319}, "sites": [["K", "4a", 0.1345, 0, 0], ["K", "8c", 0.1201, 0.3437, 0.1234], ["Li", "4b", 0, 0.9892, 0.25], ["P", "8c", 0.134, 0.3078, 0.8447], ["O", "4b", 0, 0.6223, 0.25], ["O", "8c", 0.0192, 0.3235, 0.5659], ["O", "8c", 0.1577, 0.1001, 0.3523], ["O", "8c", 0.1865, 0.1521, 0.8187]], "relaxed_in": "r²SCAN", "starting_structure": "a calculated one from the Materials Project"}, "values": {"has_imaginary_modes": null, "highest_frequency_cm-1": 1181, "optical_frequencies_at_gamma_cm-1": [36, 52, 63, 72, 85, 93, 96, 100, 102, 111, 117, 122, 125, 125, 126, 132, 134, 136, 142, 144, 145, 154, 156, 165, 165, 170, 175, 184, 188, 191, 192, 233, 239, 321, 324, 339, 347, 350, 354, 366, 366, 417, 419, 424, 426, 435, 436, 476, 477, 518, 522, 526, 527, 546, 549, 561, 598, 599, 602, 709, 711, 885, 937, 978, 978, 1012, 1012, 1092, 1092, 1097, 1097, 1119, 1136, 1144, 1150], "highest_longitudinal_frequency_at_gamma_cm-1": 1181, "frequencies_at_zone_boundary_cm-1": {"q = (1, 0, 0) ≡ (0, 1, 0)": [-3, 48, 64, 71, 71, 90, 94, 102, 102, 108, 108, 111, 112, 119, 119, 122, 125, 128, 143, 143, 144, 146, 161, 161, 163, 165, 168, 168, 170, 173, 182, 183, 196, 196, 264, 265, 302, 308, 335, 336, 344, 352, 386, 387, 406, 409, 430, 434, 438, 439, 461, 468, 530, 536, 540, 543, 544, 546, 567, 570, 591, 595, 713, 717, 883, 890, 977, 977, 1015, 1015, 1096, 1103, 1121, 1125, 1129, 1131, 1151, 1170], "q = (1/2, 1/2, 0)": [27, 45, 61, 67, 72, 74, 84, 85, 94, 100, 100, 106, 107, 117, 118, 119, 128, 133, 135, 138, 142, 143, 148, 153, 157, 161, 169, 170, 178, 179, 183, 183, 194, 196, 252, 252, 312, 314, 333, 334, 347, 349, 380, 382, 415, 416, 420, 420, 447, 449, 479, 483, 516, 518, 525, 527, 544, 546, 578, 581, 600, 603, 713, 713, 892, 898, 977, 977, 1016, 1016, 1096, 1096, 1119, 1122, 1128, 1133, 1156, 1163], "q = (0, 0, 1/2)": [35, 35, 36, 36, 59, 59, 69, 69, 90, 90, 103, 103, 109, 109, 121, 121, 130, 130, 132, 132, 135, 135, 143, 143, 161, 161, 173, 173, 185, 185, 188, 188, 194, 194, 237, 237, 322, 322, 343, 343, 351, 351, 367, 367, 418, 418, 426, 426, 435, 435, 476, 476, 521, 521, 527, 527, 549, 549, 598, 598, 603, 603, 710, 710, 937, 937, 978, 978, 1012, 1012, 1092, 1092, 1097, 1097, 1139, 1139, 1154, 1154], "q = (1/2, 1/2, 1/2)": [39, 39, 60, 60, 78, 78, 84, 84, 98, 98, 104, 104, 107, 107, 118, 118, 132, 132, 137, 137, 141, 141, 148, 148, 165, 165, 172, 172, 176, 176, 182, 182, 195, 195, 252, 252, 313, 313, 333, 333, 349, 349, 381, 381, 415, 415, 420, 420, 448, 448, 481, 481, 517, 517, 526, 526, 545, 545, 579, 579, 601, 601, 713, 713, 896, 896, 977, 977, 1016, 1016, 1096, 1096, 1121, 1121, 1130, 1130, 1160, 1160], "q = (1, 0, 1/2) ≡ (0, 1, 1/2)": [44, 44, 67, 67, 84, 84, 91, 91, 98, 98, 110, 110, 115, 115, 124, 124, 132, 132, 138, 138, 148, 148, 159, 159, 165, 165, 167, 167, 174, 174, 182, 182, 196, 196, 264, 264, 305, 305, 335, 335, 348, 348, 386, 386, 408, 408, 432, 432, 439, 439, 464, 464, 535, 535, 541, 541, 546, 546, 568, 568, 594, 594, 715, 715, 887, 887, 977, 977, 1015, 1015, 1099, 1099, 1122, 1122, 1129, 1129, 1161, 1161]}, "dispersion_cm-1": {"(ζ, 0, 0)": {"ζ = 0": [0, 0, 0, 37, 52, 63, 72, 85, 93, 96, 100, 103, 111, 117, 122, 125, 125, 132, 132, 134, 142, 143, 144, 145, 154, 156, 165, 165, 170, 176, 184, 188, 192, 222, 233, 239, 322, 324, 339, 347, 350, 354, 366, 368, 417, 419, 424, 426, 436, 458, 476, 477, 518, 524, 526, 527, 546, 561, 565, 598, 599, 609, 709, 711, 885, 964, 978, 978, 1012, 1012, 1092, 1097, 1097, 1108, 1119, 1136, 1150, 1181], "ζ = 1/2*": [23, 34, 49, 64, 69, 88, 88, 90, 93, 97, 104, 110, 114, 115, 118, 124, 126, 129, 138, 139, 142, 149, 151, 151, 159, 161, 168, 169, 173, 175, 179, 183, 192, 195, 249, 251, 314, 314, 332, 334, 344, 348, 382, 385, 417, 417, 421, 425, 447, 449, 476, 482, 512, 516, 526, 531, 543, 546, 571, 579, 602, 606, 712, 717, 892, 903, 977, 977, 1015, 1015, 1098, 1103, 1113, 1122, 1126, 1141, 1148, 1161], "ζ = 1": [-3, 48, 64, 71, 71, 90, 94, 102, 102, 108, 108, 111, 112, 119, 119, 122, 125, 128, 143, 143, 144, 146, 161, 161, 163, 165, 168, 168, 170, 173, 182, 183, 196, 196, 264, 265, 302, 308, 335, 336, 344, 352, 386, 387, 406, 409, 430, 434, 438, 439, 461, 468, 530, 536, 540, 543, 544, 546, 567, 570, 591, 595, 713, 717, 883, 890, 977, 977, 1015, 1015, 1096, 1103, 1121, 1125, 1129, 1131, 1151, 1170]}, "(0, ζ, 0)": {"ζ = 0": [0, 0, 0, 36, 52, 63, 72, 85, 93, 96, 102, 105, 111, 122, 123, 125, 126, 128, 134, 136, 142, 142, 144, 145, 154, 159, 165, 170, 175, 176, 184, 191, 192, 199, 233, 239, 321, 324, 339, 347, 350, 354, 366, 366, 419, 424, 426, 435, 436, 457, 477, 485, 518, 522, 526, 527, 546, 549, 561, 598, 600, 602, 709, 720, 885, 937, 978, 978, 1012, 1013, 1092, 1092, 1097, 1119, 1136, 1137, 1144, 1174], "ζ = 1/12*": [-12, 16, 17, 35, 53, 65, 74, 85, 93, 94, 103, 105, 111, 120, 123, 125, 126, 127, 134, 137, 141, 142, 144, 146, 155, 159, 165, 171, 175, 176, 184, 191, 192, 198, 234, 240, 321, 324, 339, 347, 349, 354, 367, 367, 420, 424, 426, 435, 436, 457, 477, 485, 518, 522, 526, 528, 546, 549, 561, 598, 600, 601, 709, 720, 885, 936, 978, 978, 1012, 1013, 1092, 1092, 1098, 1119, 1134, 1139, 1144, 1174], "ζ = 1/2*": [10, 32, 58, 68, 76, 83, 87, 93, 95, 99, 102, 107, 112, 118, 120, 120, 128, 128, 133, 134, 141, 145, 149, 149, 156, 162, 167, 174, 175, 181, 189, 190, 192, 193, 246, 249, 310, 314, 338, 341, 346, 353, 376, 376, 418, 420, 432, 432, 433, 454, 470, 471, 522, 528, 534, 538, 544, 552, 562, 585, 595, 598, 708, 719, 883, 909, 977, 978, 1014, 1015, 1094, 1099, 1115, 1122, 1124, 1139, 1147, 1171], "ζ = 1": [-3, 48, 64, 71, 71, 90, 94, 102, 102, 108, 108, 111, 112, 119, 119, 122, 125, 128, 143, 143, 144, 146, 161, 161, 163, 165, 168, 168, 170, 173, 182, 183, 196, 196, 264, 265, 302, 308, 335, 336, 344, 352, 386, 387, 406, 409, 430, 434, 438, 439, 461, 468, 530, 536, 540, 543, 544, 546, 567, 570, 591, 595, 713, 717, 883, 890, 977, 977, 1015, 1015, 1096, 1103, 1121, 1125, 1129, 1131, 1151, 1170]}, "(0, 0, ζ)": {"ζ = 0": [0, 0, 0, 36, 54, 63, 72, 86, 93, 98, 100, 102, 111, 117, 122, 125, 126, 126, 132, 134, 136, 142, 145, 145, 154, 156, 165, 170, 175, 184, 188, 191, 192, 208, 233, 239, 321, 324, 339, 347, 350, 354, 366, 367, 417, 419, 424, 427, 435, 436, 476, 477, 520, 522, 526, 527, 549, 549, 598, 599, 602, 604, 709, 711, 937, 938, 978, 979, 1012, 1012, 1092, 1092, 1097, 1097, 1136, 1144, 1150, 1157], "ζ = 1/4*": [18, 19, 35, 43, 48, 53, 75, 82, 94, 96, 100, 102, 105, 116, 123, 124, 124, 126, 131, 134, 139, 139, 140, 145, 158, 161, 171, 172, 175, 184, 187, 192, 192, 203, 235, 238, 322, 324, 340, 346, 350, 353, 367, 367, 417, 419, 425, 427, 435, 436, 476, 477, 520, 521, 526, 527, 549, 549, 598, 599, 602, 604, 710, 711, 937, 938, 978, 978, 1012, 1012, 1092, 1092, 1097, 1097, 1136, 1142, 1152, 1156], "ζ = 1/2": [35, 35, 36, 36, 59, 59, 69, 69, 90, 90, 103, 103, 109, 109, 121, 121, 130, 130, 132, 132, 135, 135, 143, 143, 161, 161, 173, 173, 185, 185, 188, 188, 194, 194, 237, 237, 322, 322, 343, 343, 351, 351, 367, 367, 418, 418, 426, 426, 435, 435, 476, 476, 521, 521, 527, 527, 549, 549, 598, 598, 603, 603, 710, 710, 937, 937, 978, 978, 1012, 1012, 1092, 1092, 1097, 1097, 1139, 1139, 1154, 1154]}}, "density_of_states": {"bin_width_cm-1": 100, "percent_of_modes": [12, 31, 3, 10, 10, 11, 1, 3, 2, 3, 5, 8], "percent_imaginary": "<0.1"}, "mean_frequency_cm-1": null, "zero_point_energy_meV_per_atom": null, "vibrational_entropy_J_per_K_mol_atoms": null, "isochoric_heat_capacity_J_per_K_mol_atoms": null}, "ground_state": {"method": "r²SCAN", "program": "our DFT code", "energy_above_hull_meV_per_atom": 0, "magnetic_order": "none"}, "notes_on_the_results": {"notes": ["It isn't settled whether any mode is imaginary. The lowest calculated mode is 3i cm⁻¹ at the zone-boundary point q = (1, 0, 0) ≡ (0, 1, 0). That mode's stiffness is within the calculation's noise of zero. It has 63% of its kinetic energy on O and 34% on K. O moves furthest.", "The sums over the modes don't count as values, since they need every mode to be real, which is in doubt. With every imaginary mode taken as a real one of the same size, the sums over the zone give a mean frequency of 421 cm⁻¹, a zero-point energy of 78.2 meV per atom, and at 298 K an entropy of 21.8 and a heat capacity of 17.7 J/(K·mol of atoms). The lowest gap in the spectrum runs from 222 to 233 cm⁻¹."]}, "run_times": {"this_property": ["Our DFT code, r²SCAN single point (26 atoms, 32 k-points): 20 s on 4 vCPUs (AMD EPYC).", "Our DFT code, r²SCAN single point, 181 runs: from 6 s (26 atoms, 32 k-points) to 35 s (52 atoms, 16 k-points) on 16 vCPUs, summing to 46 min.", "Our DFT code, r²SCAN DFPT permittivity and Born charges with their ground state (26 atoms, 24 k-points, further k-points of its own for the field's response): 16 s on 16 vCPUs (AMD EPYC).", "phonopy, phonon spectrum and thermal properties from given force constants (26 atoms): 6 s on 4 vCPUs (AMD EPYC).", "phonopy, phonon density of states from given force constants (26 atoms): 3 s on 4 vCPUs (AMD EPYC).", "phonopy, phonon dispersion from given force constants (26 atoms): 2 s on 4 vCPUs (AMD EPYC).", "Together these used 12 vCPU-hours."]}}